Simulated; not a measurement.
{"formula": "Cs6NiSi2S8", "space_group": "P-1", "property": "refractive index and optical absorption", "method": {"name": "r²SCAN+rVV10 by independent particles, moved to HSE06's gap, without excitons, local fields, phonons or spin–orbit coupling", "program": "dft"}, "notes": ["The onsets share the error of HSE06's gap. In our tests on eight compounds of Cr, Fe, Co or Ni without moments, HSE06's gap was always wider than the measured one, by 0.5 to 2.3 eV, about as much as it lay above plain r²SCAN's.", "The remaining notes are on the crystal's structure and ground state.", "The gap in r²SCAN+rVV10 is typically 20 to 30% too narrow, by our tests."], "caution": "Some of these results are doubtful; see the notes after them.", "values": {"refractive_index_at_long_wavelengths": 1.87, "electronic_permittivity": 3.51, "refractive_index_at_589_nm": 1.92, "refractive_index_at_589_nm_by_polarisation": {"at 28° from a": 1.87, "at 45° from c": 1.89, "another way at 45° from c": 1.99}, "birefringence_at_long_wavelengths": 0.102, "birefringence_at_589_nm": 0.119, "abbe_number": 26, "onset_of_direct_absorption_at_1_per_μm_eV": 4.16, "onset_above_band_gap_eV": 1.07, "onset_of_direct_absorption_at_10_per_μm_eV": 4.84, "direct_absorption_at_589_nm_per_μm": 0, "efficiency_of_an_ideal_solar_cell_0.5_μm_thick_by_direct_absorption_percent": 1.1}, "structure": {"cell": {"a": 7.482, "b": 8.169, "c": 9.521, "alpha": 88.12, "beta": 89.63, "gamma": 73.02}, "sites": [["Cs", "2i", 0.1892, 0.1805, 0.519], ["Cs", "2i", 0.2608, 0.2825, 0.0222], ["Cs", "2i", 0.339, 0.6364, 0.347], ["Ni", "1a", 0, 0, 0], ["Si", "2i", 0.2138, 0.7552, 0.7763], ["S", "2i", 0.0269, 0.0217, 0.23], ["S", "2i", 0.1554, 0.5367, 0.7001], ["S", "2i", 0.2327, 0.7545, 0.0011], ["S", "2i", 0.4467, 0.7993, 0.675]], "relaxed_in": "r²SCAN+rVV10", "starting_structure": "a guess, made by putting other elements into another crystal's structure, and relaxing or resizing it with learned potentials"}, "ground_state": {"method": "r²SCAN+rVV10", "program": "dft", "energy_above_hull_meV_per_atom": 4, "magnetic_order": "none"}, "notes_on_the_results": {"notes": ["The shift to HSE06's gap, of 1.61 eV, is probably set by d or f levels. It would then be false for the other transitions, and this spectrum far from the real one.", "Every transition is moved up by 1.61 eV, which makes the least direct gap 3.09 eV, as in HSE06. That is also its band gap.", "The transition across r²SCAN+rVV10's least direct gap, at Γ, is forbidden or nearly so: its Kane energy 2|p|²/m is under 0.01 eV. The first transition at that point whose mean Kane energy is 1 eV or more lies 1.79 eV higher.", "Direct absorption that is under 1 per μm, but can still matter in a thick piece, begins at the least direct gap of 3.09 eV.", "Some polarisation reaches 1 per μm at 3.39 eV, and each has done so by 4.52 eV. But they don't all reach it at once until 4.80 eV.", "Up to 10 eV, the mean ε₂, smoothed by 0.1 eV, has peaks of 2.5 at 5.0 eV, 4.6 at 7.4 eV and 5.3 at 9.5 eV.", "Sunlight (AM1.5G) offers 1.4 mA/cm² above the band gap of 3.09 eV, of which a film 500 nm thick on a mirror, with no reflection at its front, absorbs 0.4. With only the radiative loss of a perfect absorber with that gap, a film's efficiency would be 1.1%. That is as uncertain as the absorption near the edge.", "The shift exceeds the gap that it corrects, so the strength of the absorption near the edge is uncertain."], "on_the_method": {"known_error": "In our test on pyrite, in which so large a shift was set by d levels, this method put the edge of absorption over 1 eV too high."}}, "run_times": {"this_property": ["HSE06 single point with band energies (17 atoms, 24 k-points, bands at 4 k-points): 28 s on 32 vCPUs (AMD EPYC).", "r²SCAN+rVV10 single point with independent-particle optics (17 atoms, 36 k-points, 165 bands, k·p interpolation between the k-points): 36 s on 16 vCPUs (AMD EPYC).", "r²SCAN+rVV10 single point with independent-particle optics (17 atoms, 36 k-points, 1 k-point for the optics, 33 empty bands): 23 s on 16 vCPUs (AMD EPYC).", "Together these used 31 vCPU-minutes."]}}